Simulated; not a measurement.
{"formula": "CaBi2O5", "space_group": "C2/c", "property": "band gap", "method": {"name": "HSE06, without phonons or spin–orbit coupling, but for the values that name the coupling", "program": "dft", "known_error": "In our tests on 27 semiconductors to which it gave under 1 eV, HSE06 missed the measured gap by 0.2 eV on average."}, "notes": ["The change that spin–orbit coupling makes to the gap is from HSE06 made self-consistent with it.", "Coordinates of k are in the reciprocal axes of the conventional cell."], "caution": "The crystal's structure or ground state is in some doubt; see the notes after the results.", "structure": {"cell": {"a": 12.846, "b": 11.474, "c": 11.177, "beta": 90.48}, "sites": [["Ca", "4e", 0, 0.1771, 0.25], ["Ca", "8f", 0.1659, 0.3601, 0.0715], ["Bi", "8f", 0.0033, 0.1419, 0.9424], ["Bi", "8f", 0.1613, 0.3656, 0.4316], ["Bi", "8f", 0.167, 0.3189, 0.7519], ["O", "4e", 0, 0.7386, 0.25], ["O", "8f", 0.0024, 0.2937, 0.4271], ["O", "8f", 0.0055, 0.0411, 0.1055], ["O", "8f", 0.1626, 0.4438, 0.6168], ["O", "8f", 0.1589, 0.2024, 0.5936], ["O", "8f", 0.1619, 0.2031, 0.9078], ["O", "8f", 0.1591, 0.4473, 0.8809], ["O", "8f", 0.1784, 0.2375, 0.2479]], "relaxed_in": "r²SCAN", "starting_structure": "a calculated one from the Materials Project"}, "values": {"band_gap_eV": 0.48, "gap_type": "indirect", "valence_top_at": "Γ", "conduction_bottom_at": "zone-boundary point k = (1, 0, 0)", "least_direct_gap_eV": 0.68, "least_direct_gap_at": "zone-boundary point k = (0.5, 0.5, 0)", "band_gap_with_spin_orbit_eV": 0.46, "least_direct_gap_with_spin_orbit_eV": 0.66}, "ground_state": {"method": "r²SCAN", "program": "dft", "energy_above_hull_meV_per_atom": 93, "band_gap_eV": 0.16, "band_gap_with_spin_orbit_eV": 0.14, "magnetic_order": "none"}, "notes_on_the_results": {"notes": ["The coupling changes the ground state's gap by at most a third, and on average narrows its direct gaps by under a third of the least one, so the bands are taken not to be inverted by it.", "The remaining notes are on the crystal's structure and ground state.", "Another structure of this formula, one from the Materials Project in space group Pbca, lies 85 meV per atom below the crystal.", "The ground state's band edges weren't searched for again with spin–orbit coupling, so its gap with that may be too wide."]}, "run_times": {"this_property": ["HSE06 single point with band energies, 2 runs (48 atoms, 16 k-points): 47 s (bands at 4 k-points) and 48 s (bands at 8 k-points) on 32 vCPUs (AMD EPYC).", "HSE06 single point with band energies, 2 runs (48 atoms, 4 k-points): 67 s (bands at 4 k-points) and 1.7 min (bands at 7 k-points) on 16 vCPUs (Intel Xeon).", "HSE06+SOC single point (48 atoms, 16 k-points): 6.9 min on 32 vCPUs (Intel Xeon).", "HSE06+SOC single point with band energies (48 atoms, 16 k-points, bands at 8 k-points): 12 min on 32 vCPUs (AMD EPYC).", "Together these used 12 vCPU-hours."]}}